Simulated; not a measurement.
{"formula": "BS", "space_group": "P-3m1", "property": "electronic permittivity and Born charges", "method": {"name": "HSE06 perturbation theory, with the ions held, on the structure from r²SCAN+rVV10", "program": "dft", "known_error": "In our tests of HSE06 on 19 crystals without moments, the electronic permittivity was typically 2% from the measured one, and at worst 35% too low."}, "notes": ["The indices and the reflectance, at normal incidence, hold well below the gap and above the vibrations, and the polarisability is by Clausius and Mossotti's relation. A single permittivity is a mean over directions, and the single index and the reflectance follow from the mean electronic permittivity. The principal indices are listed lowest first, and the birefringence is their spread.", "Tensors have x along a and y in the plane of a and b, and a Born tensor is that of the atom at its site's listed position, with a row for each direction of the field.", "The structure's stability wasn't tested in HSE06.", "The remaining notes are on the crystal's structure and ground state.", "The gap in r²SCAN+rVV10 is typically 20 to 30% too narrow, by our tests."], "values": {"electronic_permittivity": 5.58, "refractive_index": 2.36, "principal_refractive_indices": [1.931, 2.549, 2.549], "birefringence": 0.618, "reflectance_below_the_gap": 0.164, "electronic_polarisability_Å3_per_formula_unit": 4.01, "electronic_permittivity_tensor": [[6.5, 0, 0], [0, 6.5, 0], [0, 0, 3.73]], "born_charges_e": [{"site": "B", "mean": 0.83, "tensor": [[1.16, 0, 0], [0, 1.16, 0], [0, 0, 0.17]]}, {"site": "S", "mean": -0.83, "tensor": [[-1.16, 0, 0], [0, -1.16, 0], [0, 0, -0.17]]}]}, "structure": {"cell": {"a": 3.051, "c": 6.908}, "sites": [["B", "2c", 0, 0, 0.1229], ["S", "2d", "1/3", "2/3", 0.2437]], "relaxed_in": "r²SCAN+rVV10", "starting_structure": "a calculated one from the Alexandria database"}, "ground_state": {"method": "r²SCAN+rVV10", "program": "dft", "energy_above_hull_meV_per_atom": 0, "magnetic_order": "none"}, "run_times": {"this_property": ["HSE06 single point (4 atoms, 75 k-points): 5 s on 16 vCPUs (Intel Xeon).", "HSE06 DFPT permittivity and Born charges with their ground state (4 atoms, 75 k-points, 1,176-point k-mesh for the field's response in a reduced basis, 1,536-point k-mesh for the sum of the electric susceptibility, 32-point k-mesh for the exact exchange in that response): 66 s on 16 vCPUs (AMD EPYC).", "Together these used 19 vCPU-minutes."]}}